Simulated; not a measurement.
{"formula": "CaYAgSe3", "space_group": "P2_1/m", "property": "Bader charges", "method": {"name": "r²SCAN+rVV10, with Bader's analysis of the density", "program": "our DFT code", "known_error": "In our tests on over 100 crystals, our DFT code's and VASP's mean charges of an element differed by 0.01 e in the median, and by about 0.3 e at most, in perchlorates, where our DFT code's match a calculation with all the electrons."}, "notes": ["Sites are numbered by element in the order of the structure's list, and are given only where an element's atoms differ by 0.05 e or more.", "A Bader charge is not an oxidation state: in a salt it's usually smaller, and in an alloy it also counts how the atoms share the space.", "Our own script averages the atoms' charges, and gives any maximum of the density on a bond between two like atoms of a non-metal or metalloid to those atoms.", "The remaining notes are on the crystal's structure and ground state.", "r²SCAN+rVV10 puts Cu's and Ag's filled d levels too high, so such a compound's gap is typically 0.6 to 1.1 eV too narrow, and can close."], "structure": {"cell": {"a": 8.115, "b": 4.059, "c": 9.175, "beta": 103.33}, "sites": [["Ag", "2e", 0.0929, 0.25, 0.0829], ["Ca", "2e", 0.1997, 0.25, 0.7479], ["Y", "2e", 0.6772, 0.25, 0.6696], ["Se", "2e", 0.0844, 0.25, 0.3666], ["Se", "2e", 0.5744, 0.25, 0.3464], ["Se", "2e", 0.7276, 0.25, 0.9904]], "relaxed_in": "r²SCAN+rVV10", "starting_structure": "a calculated one from the Alexandria database"}, "values": {"mean_charges_e": {"Ag": 0.1, "Ca": 1.53, "Y": 1.95, "Se": -1.19}, "charges_of_unlike_sites_e": {"Se1": -1.23, "Se2": -1.38, "Se3": -0.96}, "mean_basin_volumes_Å3": {"Ag": 19.1, "Ca": 14.4, "Y": 14.9, "Se": 32.9}}, "ground_state": {"method": "r²SCAN+rVV10", "program": "our DFT code", "energy_above_hull_meV_per_atom": 36, "magnetic_order": "none"}, "run_times": {"this_property": ["Our DFT code, r²SCAN+rVV10 single point with Bader charges (12 atoms, 144 k-points): 14 s on 16 vCPUs (AMD EPYC)."]}}